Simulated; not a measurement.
{"formula": "NaPuSnCl6", "space_group": "P-31c", "property": "magnetic ordering temperature, exchange couplings and magnons", "method": {"name": "r²SCAN+U (U = 1 eV on Pu) fit to collinear orders' energies, with a classical Monte Carlo", "program": "The DFT code and UppASD 6.0.2", "known_error": "Our tests had too few crystals with such spins to give its error."}, "notes": ["These values belong to the calculated collinear order, which may well not be the real one, and another order would have others.", "The couplings are from the energies of collinear orders, with the relaxed crystal held. 9 runs were made, in cells of up to 36 atoms. The k-meshes have 8 to 32 points. The order's distortion, which is averaged out of the structure, is left out of these runs too. It lowers the calculated order, so the model can understate that order's stability and its ordering temperature.", "The Curie–Weiss temperature is much rougher than an ordering temperature, and can have the wrong sign where couplings compete.", "With the same couplings, quantum spins S would have mean-field and Curie–Weiss temperatures (S + 1)/S times as large as these classical ones.", "With a U the couplings and magnons may still be too strong. Classical spins order too low, which can hide that in the temperature.", "The remaining notes are on the crystal's structure and ground state.", "With spin–orbit coupling a gap in r²SCAN+U is usually too narrow, so it needn't be nearer the real one than the gap without.", "r²SCAN+U can choose the wrong magnetic order, or give one to a crystal that really has none."], "caution": "Some of these results are doubtful; see the notes after them.", "structure": {"cell": {"a": 7.025, "c": 12.272}, "sites": [["Na", "2c", "1/3", "2/3", 0.25], ["Pu", "2d", "2/3", "1/3", 0.25], ["Sn", "2b", 0, 0, 0], ["Cl", "12i", 0.0054, 0.3439, 0.6271]], "relaxed_in": "r²SCAN+U (U = 1 eV on Pu)", "starting_structure": "a calculated one from the Alexandria database"}, "values": {"curie_temperature_K": null}, "ground_state": {"method": "r²SCAN+U", "program": "dft", "energy_above_hull_meV_per_atom": 44, "magnetic_order": "ferromagnetic", "kind_of_order_is_decided_in_this_method": false}, "notes_on_the_results": {"notes": ["The fit is too poor for any of the figures below to be given as a value. Such a misfit comes from couplings of more than two spins, from orbitals that are filled differently in different orders, or from longer couplings than could be fitted.", "They are fitted to E = −Σ J e·e over pairs of unit vectors, so a positive J favours parallel spins. There are 2 couplings, out to 7.4 Å, which take in those of longer bonds. Of the couplings, 1 is too small to tell from none, and taken as none. The fit misses the energies by 0.04 meV per spin, where those energies span 0.19 meV per spin. The spins are Pu 5.0 μB, by the orders' net moments. Spin–orbit coupling is left out, and the functional describes the f moments of Pu badly, so what follows may be far from the truth.", "The chief couplings in meV, each with the first atom's number of such neighbours: Pu–Pu +0.03 (6 at 7.36 Å).", "All of one atom's couplings add up to: Pu +0.16 meV.", "In the model this order is stable against every small turn, so no spiral, canting or other order lies lower.", "In a classical Monte Carlo (UppASD) it orders at 0.45 K, against 0.63 K in mean field. The Curie–Weiss temperature is +0.63 K for these classical spins.", "Magnons, by UppASD's linear spin-wave theory without anisotropy: their band is 0.13 meV wide, and the stiffness D of ħω = Dq² is 0.44 meV Å², the geometric mean of three principal values that run from 0.27 to 1.2. That is an exchange stiffness A of 0.00 pJ/m.", "The remaining notes are on the crystal's structure and ground state.", "The ground state's moments on plutonium are the spins alone, without the orbital moments that spin–orbit coupling brings. The real moments on plutonium, and their order, may be quite different, or they may vanish.", "The magnetic order is undecided, since the lowest states are too close to rank with confidence. The spins lie 7.0 Å or more apart and hardly couple, so they would be paramagnetic at all but the lowest temperatures.", "The gap depends on the order: in r²SCAN+U and on the same k-points, another state, with opposed spins and no net moment, has a gap that is 0.06 eV wider.", "An order of the f orbitals strains the crystal by up to 0.5% and shifts atoms by up to 0.01 Å, which is averaged out in the structure that is given."]}, "run_times": {"this_property": ["r²SCAN+U single point, 2 runs (18 atoms, 32 k-points, spin-polarised): 3.6 to 4.8 min each on 4 vCPUs (Intel Xeon).", "r²SCAN+U single point, 7 runs (36 atoms, spin-polarised): from 66 s (8 k-points) to 2.8 min (12 k-points) on 16 vCPUs (Intel Xeon), summing to 11 min.", "UppASD, classical Heisenberg Monte Carlo temperature scan with the model's ground state and spin waves (2 spins and 6 couplings per cell, supercells of some thousands of spins): 20 s on 16 vCPUs (AMD EPYC).", "Together these used 3.5 vCPU-hours."]}}